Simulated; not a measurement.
{"what": "The passage of one Al atom through monolayer h-BN with a six-atom hole (one ring).", "series": ["Metals through monolayer h-BN with a six-atom hole (one ring) (the metal changes)", "Al through openings in monolayer h-BN (the opening changes)", "Al through sheets with a six-atom hole (one ring) (the sheet changes)"], "method": "Plane-wave PAW DFT in our DFT code, with a smooth cutoff about 510 eV, Gaussian smearing of 0.01 eV, a dipole correction and a search for lower electronic states at each minimum and top. Structures, and every value that names no other method, are from r²SCAN+rVV10 on Γ alone, at its own lattice constant. The values of HSE06+rVV10, rev-vdW-DF2, RPBE are single points at those structures, and not their own minima or saddles. HSE06's rVV10 has our DFT code's own fitted damping. RPBE has no dispersion. The periodic cell is neutral, with one guest, and the sheet free-standing, with no substrate, metal film or field. Energies are static, with no zero-point or thermal terms, and with collinear spin and no spin–orbit coupling.", "search": "The learned potential PET-MAD-S 1.6 proposed the structures: it dropped the atom on up to ten spots of each face (or of one, where they're alike) and put it at 16 random places in the sheet, all within 3.5 Å of the defect's middle. The minima and tops given here were then relaxed in r²SCAN+rVV10, with every atom free and the cell fixed, the tops by a climbing elastic band. The atom was also dropped into the widest channel in r²SCAN+rVV10 itself. The path is the lowest over all those hops, which may be joined through copies by symmetry. Hops that looked far lower than the highest weren't climbed. No path was tried on which the atom stays behind in place of one of the sheet's, so a lower route may exist.", "lab_check": "The barriers are unchecked, as we found no measured one for a metal's passage through a known opening. Against related measurements, mostly on supported sheets or bulk crystals, r²SCAN+rVV10 missed two of our marks. Taking a top under the free atom's energy plus 0.3 eV as passable, it gave 4 of 5 reported outcomes (3 of them inferred with DFT's help), but not the only one that was blocked, Au at bilayer silica. For K on graphene it gave a binding 46% (0.46 eV) stronger, and a height just over 7% lower, than those on graphite, against marks of 25% and 7%. It met our marks on 6 bond lengths in graphene's holes (1.2% off on average; 4 are EXAFS fits of N-doped carbon powders) and on adatoms' sites and magnetism (5 of 6 right, but not Co's site).", "known_errors": "The search can miss a lower path or minimum. A second one, with other random starts and twice the effort, moved 5 of 58 random cases' barriers by over 0.1 eV: one down by 0.4 eV (53%), and four up by 8 to 14%. Another learned potential led DFT to a barrier over 0.1 eV lower in 2 of 27 (by 4 to 5%), and to such a deeper minimum in 1 of 28 (by 7% of its binding). Cells about twice as large moved 10 barriers by 0.05 eV on average (1.5% of their mean, but 45% of the smallest), and their binding energies by up to 7%, though the cases that depend most on the k-mesh weren't among them. In 4 cases VASP, on the same structures, differed by up to 0.02 eV in the barrier (at most 8%) and up to 0.13 eV in the binding energy (29% of that one).", "definitions": "A minimum counts if the guest has pulled none of the sheet's atoms from its place and lies within 4.3 Å of the defect's axis, or else only where no other was found. A landing is the lowest such one that an atom dropped from that side relaxed into, which can lie within the sheet, or at which the proposed paths stopped at over 0.5 Å from the middle on that side, if the way from there has the same top. A barrier is the path's top over that landing, so it leaves out the energy to get away again afterwards. The binding energy is the free atom's and the empty sheet's, less that of the deepest minimum that counts, which needn't lie on the path. A height is over the sheet's middle plane, as that lies about the atom. The solid metal is fcc Al.", "empty_sheet": {"cell": "B33N33", "unstrained_lattice_constant_A": 2.499, "faces_are_alike": true, "widest_straight_channel_radius_to_the_nuclei_A": 2.84, "buckling_A": 0.01, "cell_moment_muB": {"r²SCAN+rVV10": 0.0, "HSE06+rVV10": 0.0, "rev-vdW-DF2": 0.0, "RPBE": 0.0}, "highest_filled_and_lowest_empty_level_from_the_upper_vacuum_eV": {"r²SCAN+rVV10": [-5.41, -2.42], "HSE06+rVV10": [-6.14, -2.23]}, "about": "This is the lowest form that was found from starts near the plain cut. One whose atoms have hopped to other sites could be lower.", "largest_move_as_the_opening_relaxed_A": 0.33}, "free_atom_moment_muB": {"r²SCAN+rVV10": 1.0, "HSE06+rVV10": 1.0, "rev-vdW-DF2": 1.0, "RPBE": 1.0}, "outcome": "From above the atom relaxes as far as it does from below, so no barrier was found on the way in. What holds it back is the depth of its minimum. In r²SCAN+rVV10 the opening holds the atom 5.3 eV more tightly than the perfect sheet does, so getting away costs more than passing.", "energies": {"barrier_from_above_eV": {"r²SCAN+rVV10": 0.0}, "binding_energy_eV": {"r²SCAN+rVV10": 5.59, "HSE06+rVV10": 5.52, "rev-vdW-DF2": 5.38, "RPBE": 4.92}, "deepest_minimum_over_the_solid_metal_eV": {"r²SCAN+rVV10": -1.85}, "deepest_minimum_over_an_adatom_on_the_perfect_sheet_eV": {"r²SCAN+rVV10": -5.29, "HSE06+rVV10": -5.2, "rev-vdW-DF2": -5.06, "RPBE": -4.96}}, "agreement": {"binding_energy": "The 4 functionals span 0.67 eV (12% of r²SCAN+rVV10's value), and agree on the sign."}, "landing_from_above": {"height_A": -0.01, "nearest_neighbours_A": {"N": [1.82], "B": [2.22]}, "guest_hirshfeld_moment_muB": 0.2, "guest_bader_charge_e": 1.64, "largest_move_of_a_sheet_atom_A": 0.32, "cell_moment_muB": {"r²SCAN+rVV10": 1.0, "HSE06+rVV10": 1.0, "rev-vdW-DF2": 1.0, "RPBE": 1.0}, "highest_filled_and_lowest_empty_level_from_the_upper_vacuum_eV": {"r²SCAN+rVV10": [-5.15, -4.0], "HSE06+rVV10": [-5.81, -3.99]}}, "structures": {"about": "Cartesian positions in Å, from r²SCAN+rVV10, of the guest and of 24 of the sheet's atoms about its way.", "cell": [[14.996, 0.0, 0.0], [-7.498, 12.987, 0.0], [0.0, 0.0, 14.0]], "empty": ["B -1.15 3.59 0.00", "N 0.00 2.84 0.00", "N -1.25 5.06 0.00", "B 2.54 -2.80 0.00", "N 2.46 -1.42 0.00", "B 2.79 1.61 0.00", "N 3.77 0.70 0.00", "B 1.15 3.59 0.00", "N 2.49 2.91 0.01", "B 0.00 5.78 0.00", "N 1.25 5.06 0.00", "B 3.69 -0.80 0.00", "B 5.03 1.44 0.00", "B 3.77 3.64 0.01", "N -3.77 0.70 0.00", "B -2.54 -2.80 0.00", "N -1.28 -3.61 0.00", "B -3.69 -0.80 0.00", "N -2.46 -1.42 0.00", "B -2.79 1.61 0.00", "B -3.77 3.64 -0.01", "N -2.49 2.91 -0.01", "B 0.00 -3.22 0.00", "N 1.28 -3.61 0.00"], "landing_from_above": ["Al 0.31 1.11 -0.01", "B -1.22 3.62 0.01", "N 0.00 2.91 0.01", "N -1.24 5.06 0.02", "B 2.54 -2.81 0.01", "N 2.44 -1.44 0.00", "B 2.50 1.47 -0.01", "N 3.70 0.73 -0.01", "B 1.24 3.64 0.01", "N 2.50 2.91 0.00", "B 0.00 5.79 0.02", "N 1.26 5.07 0.01", "B 3.66 -0.76 -0.01", "B 4.97 1.43 -0.01", "B 3.75 3.62 0.00", "N -3.73 0.72 -0.02", "B -2.52 -2.80 -0.01", "N -1.27 -3.61 0.00", "B -3.68 -0.75 -0.02", "N -2.46 -1.42 -0.01", "B -2.57 1.49 -0.01", "B -3.75 3.61 0.00", "N -2.48 2.89 0.00", "B 0.02 -3.24 0.01", "N 1.29 -3.63 0.02"]}, "run_times": ["relaxation with r²SCAN+rVV10 in our DFT code (2 atoms): 4 s on 8 vCPUs (AMD EPYC).", "starting structures, relaxed by the learned potential PET-MAD-S 1.6 (66 atoms): 75 s on 4 vCPUs (AMD EPYC).", "r²SCAN+rVV10 relaxations in our DFT code, with searches for lower electronic states, 22 runs (66 to 67 atoms): 25 to 148 s each on 16 vCPUs (AMD EPYC, Intel Xeon).", "a search for resting places and paths, by the learned potential PET-MAD-S 1.6 (67 atoms): 118 s on 8 vCPUs (AMD EPYC).", "single points in our DFT code, with searches for lower electronic states, by r²SCAN+rVV10, rev-vdW-DF2, RPBE, 3 runs (1 to 67 atoms): 45 to 500 s each on 16 vCPUs (AMD EPYC).", "HSE06+rVV10 single point in our DFT code, started from r²SCAN+rVV10's, with searches for lower electronic states, 3 runs (1 to 67 atoms): 21 to 45 s each on one H200.", "r²SCAN+rVV10 relaxation of the solid metal in our DFT code (1 atoms): 8 s on 8 vCPUs (AMD EPYC)."]}